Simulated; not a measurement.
{"series": "Guests making the same hops into vacancies of amorphous Ta₄N₅, in which only the guest changes", "guest": "Pd", "host": "amorphous Ta₄N₅", "what": "One Pd atom on a site of Ta, hopping into a vacancy of that site's element beside it. A real glass needn't diffuse by vacancies, which can close up, above all when it's warm.", "method": "Plane-wave PAW DFT in our DFT code, in neutral cells at the host's own lattice, with a Gaussian smearing of 0.1 eV and no vibrational terms. r²SCAN relaxed the atoms to about 0.025 eV/Å, and ran climbing-image elastic bands to 0.06, at the one k-point (¼, ¼, ¼) and without the program's default test that a top has only one unstable direction. Its energies are single points with a search for lower electronic states, on a shifted 2×2×2 mesh, with a smooth cutoff centred on 510 eV, and are extrapolated to no smearing. PBEsol and RPBE have the same structures, scaled to the host's volume in that functional, with no relaxation or search of their own, so a very low barrier can come out negative. They start from r²SCAN's state, or for a foreign guest from V to Ni afresh, with a moment on it.", "search": "The learned potential PET-MAD-S 1.6 tried 24 random vacancies, each with up to three of its nearest like atoms. 24 stayed open at both ends of a hop with a barrier, and each took its easiest such hop. r²SCAN ran 12 of them for the host's own atom, and these are among those that it confirmed. So they aren't a fair sample of all its sites, and probably favour that atom over a guest. A guest starts from that atom's band. The potential also relaxed three bowed paths for it, and r²SCAN ran the lowest that went another way, if that was about as low. Other neighbours' hops, and the vacancy's way back round the guest, weren't tried.", "definitions": "The substitution energy is that of exchanging a host atom for the guest, with both elements as reservoirs. It and the binding count from any lower state to which the host relaxed once its atom was put back (host_settled_by_eV). A vacancy's formation energy is against its own element too. The binding is positive where the guest makes the vacancy cheaper to form. The barrier is the path's top over its start. The activation over the host's own atom is the guest's barrier, less that atom's on the same hop and less the binding. An element's reference is its crystal, relaxed in each functional: face-centred cubic Pd (μB an atom: 0.4 in r²SCAN, 0.2 in PBEsol, 0.4 in RPBE, though the real metal is no magnet); body-centred cubic Ta. A rate is (kT/h) exp(−barrier/kT), with that prefactor assumed, for a guest that is already at the start. It ignores the hop back, and so is no rate of diffusion. Neighbours lie within 0.45 Å of the sum of the two covalent radii. Charges and volumes are Bader's, and are null where the program warned of unstable basins at or beside the guest, and for Be, whose charges proved erratic. Moments are Hirshfeld's, and in a host that is otherwise no magnet a small one on the cell alone may be an artefact. atoms_near lists those within 3.6 Å of the guest, by their x, y and z from it in Å. band is at the one k-point, and gives each image's distance of the guest from its start in Å, and its energy in eV. Of the other bands, an unfinished one was usually stopped as too high, so its top is no saddle, and one to no well ends under 0.05 eV below its top. band's_warnings are the program's own codes. estimated_change_at_a_relaxed_volume_eV comes from the pressures and the bulk modulus, and isn't included in any value.", "lab_check": "This sort of host hasn't been checked. In metallic glasses, changes between guests in the main method's mean activation over the host's own atom missed those in measured activation energies of diffusion by 105% of their size.", "known_errors": "Sites differ, and one guest's barriers in one host scatter by a median 60% of their mean. A missed path leaves a barrier too high. Twice as many bowed paths from another seed moved 48 barriers by a mean of 0.000 eV (0.0% of their mean size). Going from the one k-point to the mesh moved 1309 barriers of voids and vacancies by a mean of 0.05 eV (5% of their mean size), and a 3×3×3 mesh then moved 16 voids' barriers by a mean of 0.02 eV (1% of their mean size). VASP's r²SCAN, on the same structures, differed from 23 barriers by a mean of 0.005 eV (0.5% of their mean size). The test of a top's order left 13 voids' barriers unchanged, 12 of them in metallic glasses. Three more, in trial cells of nitrides, gave no comparison, as the repeat found a lower start. No larger cell was tried.", "the_host": {"cells": "3 periodic cells with no surface, chosen from four or five for a low energy and no strong Bragg peak, though so small a cell can be partly ordered or demixed. Learned potentials quenched them from the melt (NEP89, under 1 GPa, at about 600 K/ps), with springs to keep hot anions from pairing. The learned PET-MAD-S 1.6 annealed each briefly and kept whichever of 330 or more local disturbances, swaps of unlike atoms among them, lowered it, and r²SCAN relaxed it to about zero stress. Such a glass can still settle further, and a deposited film can be more porous, less pure or crystalline.", "atoms_in_a_cell": {"N": 65, "Ta": 52}, "in_r²SCAN_without_spin": {"density_g_cm3": 12.26, "one_cell's_rough_bulk_modulus_GPa": 240, "states_at_the_Fermi_level_per_eV_and_atom": 0.22, "mean_Bader_charges_e": {"N": -1.66, "Ta": 2.08}}}, "over_the_hops": {"on_Ta_sites": {"substitution_energy_eV": {"count": 4, "mean": {"PBEsol": 2.18, "RPBE": 1.7}, "r²SCAN's_range": [2.74], "r²SCAN's_standard_error": 0.34, "methods'_agreement_beyond_0.05_eV": {"on_each_member's_sign": {"agree": 4, "disagree": 0}, "on_each_pair's_order": {"agree": 6, "disagree": 0}}}, "binding_to_the_vacancy_eV": {"count": 1, "mean": {"r²SCAN": -0.65, "PBEsol": -0.83, "RPBE": -0.61}, "methods'_agreement_beyond_0.05_eV": {"on_each_member's_sign": {"agree": 1, "disagree": 0}}}, "barrier_eV": {"count": 3, "mean": {"r²SCAN": 0.84, "PBEsol": 0.82, "RPBE": 0.82}, "r²SCAN's_range": [0.67, 0.96], "r²SCAN's_standard_error": 0.09, "methods'_agreement_beyond_0.05_eV": {"on_each_member's_sign": {"agree": 3, "disagree": 0}, "on_each_pair's_order": {"agree": 2, "disagree": 1}}}, "activation_over_the_host's_own_atom_eV": {"count": 1, "mean": {"PBEsol": 0.24, "RPBE": 0.16}, "methods'_agreement_beyond_0.05_eV": {"on_each_member's_sign": {"agree": 1, "disagree": 0}}}}}, "hops": [{"hop": 1, "cell": 1, "between_sites_of": "Ta", "no_barrier": "From both sites the guest relaxed to within 1 Å of one place, so it makes no hop between them.", "no_binding": "The guest's places with and without the vacancy are 1.7 Å apart, so the difference between two sites might count as binding.", "substitution_energy_eV": {"r²SCAN": 2.74, "PBEsol": 3.25, "RPBE": 2.68}, "barrier_of_the_host's_own_atom_eV": {"r²SCAN": 1.34, "PBEsol": 1.49, "RPBE": 1.34}, "vacancy's_formation_energy_with_no_guest_eV": {"PBEsol": 1.95, "RPBE": 0.97}, "in_r²SCAN": {"with_no_vacancy": {"distance_from_the_site_Å": 0.9, "neighbours": {"N": {"count": 3, "shortest_Å": 2.12, "mean_Å": 2.2}, "Ta": {"count": 7, "shortest_Å": 2.69, "mean_Å": 3.0}}, "charge_e": 0.04, "volume_Å³": 16.6, "moment_μB": 0.0}, "at_the_start": {"neighbours": {"N": {"count": 4, "shortest_Å": 1.99, "mean_Å": 2.09}, "Ta": {"count": 5, "shortest_Å": 2.91, "mean_Å": 3.19}}, "charge_e": 0.66, "volume_Å³": 16.1, "moment_μB": 0.0, "atoms_near": "N -0.65 1.41 -1.24; N 0.51 -1.36 1.42; N 0.94 1.48 1.18; N -0.40 -1.90 -1.12; Ta 1.18 -2.66 0.04; Ta 1.47 0.12 2.62; Ta -1.36 -1.49 2.39; N -2.57 -0.19 1.79; N 2.39 1.45 -1.49; N 2.55 -1.53 -1.28; Ta 0.77 2.84 -1.79; N -1.77 2.76 1.13; Ta -1.76 1.47 2.62; Ta 2.71 2.26 0.41; N -0.43 -0.15 3.53; N 0.50 -0.36 -3.52"}}}, {"hop": 2, "cell": 1, "between_sites_of": "Ta", "no_binding": "The guest's places with and without the vacancy are 1.4 Å apart, so the difference between two sites might count as binding.", "doubts": ["At the start, the guest lies over 1 Å from its place in the hop of the host's own atom.", "Some of these results are doubtful; see the notes after them."], "barrier_eV": {"r²SCAN": 0.67, "PBEsol": 0.74, "RPBE": 0.67}, "end_over_start_eV": {"r²SCAN": 0.55, "PBEsol": 0.67, "RPBE": 0.6}, "substitution_energy_eV": {"r²SCAN": 1.51, "PBEsol": 1.93, "RPBE": 1.4}, "barrier_of_the_host's_own_atom_eV": {"r²SCAN": 0.24, "RPBE": 0.36}, "vacancy's_formation_energy_with_no_guest_eV": {"r²SCAN": 3.36, "PBEsol": 3.97, "RPBE": 2.84}, "log10_of_the_hop's_rate_per_s": {"100 °C": {"r²SCAN": 3.8, "PBEsol": 2.9, "RPBE": 3.9, "spread": 1.0}, "400 °C": {"r²SCAN": 8.1, "PBEsol": 7.6, "RPBE": 8.1, "spread": 0.5}}, "host_settled_by_eV": {"r²SCAN": 0.04}, "in_r²SCAN": {"with_no_vacancy": {"distance_from_the_site_Å": 0.8, "neighbours": {"N": {"count": 2, "shortest_Å": 2.14, "mean_Å": 2.23}, "Ta": {"count": 7, "shortest_Å": 2.55, "mean_Å": 2.96}}, "charge_e": -0.42, "volume_Å³": 18.6, "moment_μB": 0.0}, "at_the_start": {"neighbours": {"N": {"count": 3, "shortest_Å": 2.06, "mean_Å": 2.18}, "Ta": {"count": 4, "shortest_Å": 2.67, "mean_Å": 3.09}}, "charge_e": 0.17, "volume_Å³": 19.5, "moment_μB": 0.0}, "at_the_top": {"neighbours": {"N": {"count": 4, "shortest_Å": 2.02, "mean_Å": 2.22}, "Ta": {"count": 3, "shortest_Å": 2.75, "mean_Å": 3.01}}, "charge_e": 0.38, "volume_Å³": 18.8, "moment_μB": 0.0, "atoms_near": "N -1.42 1.30 -0.62; N 1.53 -0.67 -1.28; N 0.31 0.81 2.12; N 0.62 -2.24 0.83; Ta 0.39 -2.43 -1.22; Ta -1.25 0.45 -2.48; N -0.53 -1.38 -2.71; N 2.29 2.29 0.50; N -1.40 -3.07 -0.33; N -2.78 0.90 1.77; Ta -3.39 0.76 -0.17; N 3.38 -0.27 1.13; Ta -1.31 1.78 2.83"}, "moving_most_across_the_top": "the guest", "at_the_end": {"neighbours": {"N": {"count": 4, "shortest_Å": 2.01, "mean_Å": 2.23}, "Ta": {"count": 5, "shortest_Å": 2.7, "mean_Å": 3.11}}, "charge_e": 0.34, "volume_Å³": 18.0, "moment_μB": 0.0}, "jump_Å": 2.1, "neighbours_left_behind": 4, "other_atoms_that_moved_over_1_Å": [], "band": [[0.0, 0.0], [0.0, -0.01], [0.3, 0.1], [0.8, 0.42], [1.2, 0.61], [1.7, 0.72], [2.1, 0.61]], "band's_warnings": ["neb_end_point"], "other_bands'_tops_eV": ["0.72"], "moved_with_spin": false, "rise_in_the_cell's_pressure_from_start_to_top_GPa": 0.74, "estimated_change_at_a_relaxed_volume_eV": {"barrier": -0.02}}, "notes_on_the_results": {"doubts": ["At the end, the guest lies over 1 Å from its place in the hop of the host's own atom."]}}, {"hop": 3, "cell": 3, "between_sites_of": "Ta", "left_the_site": "With no vacancy beside it, the guest slid 1.3 Å off the site.", "no_binding": "The guest's places with and without the vacancy are 1.2 Å apart, so the difference between two sites might count as binding.", "barrier_eV": {"r²SCAN": 0.9, "PBEsol": 0.93, "RPBE": 0.96}, "end_over_start_eV": {"r²SCAN": 0.77, "PBEsol": 0.65, "RPBE": 0.94}, "substitution_energy_eV": {"r²SCAN": 1.82, "PBEsol": 2.15, "RPBE": 1.71}, "barrier_of_the_host's_own_atom_eV": {"r²SCAN": 0.69, "PBEsol": 0.67, "RPBE": 0.8}, "vacancy's_formation_energy_with_no_guest_eV": {"r²SCAN": 1.88, "PBEsol": 2.37, "RPBE": 1.44}, "log10_of_the_hop's_rate_per_s": {"100 °C": {"r²SCAN": 0.7, "PBEsol": 0.4, "RPBE": -0.1, "spread": 0.8}, "400 °C": {"r²SCAN": 6.4, "PBEsol": 6.2, "RPBE": 6.0, "spread": 0.4}}, "in_r²SCAN": {"with_no_vacancy": {"distance_from_the_site_Å": 1.3, "neighbours": {"N": {"count": 3, "shortest_Å": 2.07, "mean_Å": 2.24}, "Ta": {"count": 7, "shortest_Å": 2.61, "mean_Å": 3.01}}, "charge_e": -0.02, "volume_Å³": 18.1, "moment_μB": 0.0}, "at_the_start": {"neighbours": {"N": {"count": 3, "shortest_Å": 2.12, "mean_Å": 2.27}, "Ta": {"count": 7, "shortest_Å": 2.72, "mean_Å": 3.12}}, "charge_e": 0.09, "volume_Å³": 18.7, "moment_μB": 0.0, "atoms_near": "N 0.09 1.38 1.61; N -0.75 -2.18 0.33; N 1.59 0.81 -1.54; Ta -2.30 -1.13 0.93; N 1.53 -0.97 2.08; N -1.51 1.99 -1.61; Ta -2.63 1.45 -0.02; Ta 0.02 1.22 -2.78; Ta 2.08 -1.07 -2.06; Ta 0.52 -2.53 1.85; Ta 0.69 0.22 3.27; N -2.60 0.70 2.03; N 0.35 -0.92 -3.27; Ta 2.05 2.62 -0.82; N 2.89 1.94 0.71"}, "at_the_top": {"neighbours": {"N": {"count": 3, "shortest_Å": 2.07, "mean_Å": 2.14}, "Ta": {"count": 6, "shortest_Å": 2.82, "mean_Å": 3.15}}, "charge_e": 0.4, "volume_Å³": 17.5, "moment_μB": 0.0}, "moving_most_across_the_top": "the guest", "at_the_end": {"neighbours": {"N": {"count": 5, "shortest_Å": 2.03, "mean_Å": 2.22}, "Ta": {"count": 5, "shortest_Å": 2.86, "mean_Å": 3.04}}, "charge_e": 0.6, "volume_Å³": 15.8, "moment_μB": 0.0}, "jump_Å": 1.64, "neighbours_left_behind": 4, "other_atoms_that_moved_over_1_Å": [], "band": [[0.0, 0.0], [0.1, 0.08], [0.2, 0.18], [0.7, 0.55], [1.2, 0.84], [1.6, 0.7], [1.6, 0.71]], "band's_warnings": ["neb_end_point"], "moved_with_spin": false, "rise_in_the_cell's_pressure_from_start_to_top_GPa": 0.09, "estimated_change_at_a_relaxed_volume_eV": {"barrier": 0.0}}}, {"hop": 4, "cell": 3, "between_sites_of": "Ta", "left_the_site": "With no vacancy beside it, the guest slid 1.1 Å off the site.", "doubts": ["At the start, the guest lies over 1 Å from its place in the hop of the host's own atom.", "Some of these results are doubtful; see the notes after them."], "barrier_eV": {"r²SCAN": 0.96, "PBEsol": 0.8, "RPBE": 0.83}, "end_over_start_eV": {"r²SCAN": -0.81, "PBEsol": -0.87, "RPBE": -0.79}, "substitution_energy_eV": {"PBEsol": 1.38, "RPBE": 0.99}, "binding_to_the_vacancy_eV": {"r²SCAN": -0.65, "PBEsol": -0.83, "RPBE": -0.61}, "activation_over_the_host's_own_atom_eV": {"PBEsol": 0.24, "RPBE": 0.16}, "barrier_of_the_host's_own_atom_eV": {"r²SCAN": 1.38, "PBEsol": 1.4, "RPBE": 1.28}, "vacancy's_formation_energy_with_no_guest_eV": {"r²SCAN": 1.38, "PBEsol": 1.85, "RPBE": 1.02}, "log10_of_the_hop's_rate_per_s": {"100 °C": {"r²SCAN": -0.1, "PBEsol": 2.0, "RPBE": 1.6, "spread": 2.1}, "400 °C": {"r²SCAN": 6.0, "PBEsol": 7.1, "RPBE": 6.9, "spread": 1.1}}, "in_r²SCAN": {"with_no_vacancy": {"distance_from_the_site_Å": 1.1, "neighbours": {"N": {"count": 3, "shortest_Å": 2.06, "mean_Å": 2.23}, "Ta": {"count": 5, "shortest_Å": 2.61, "mean_Å": 3.03}}, "charge_e": 0.11, "volume_Å³": 19.2, "moment_μB": 0.0}, "at_the_start": {"neighbours": {"N": {"count": 3, "shortest_Å": 2.07, "mean_Å": 2.21}, "Ta": {"count": 4, "shortest_Å": 2.59, "mean_Å": 2.84}}, "charge_e": 0.13, "volume_Å³": 18.6, "moment_μB": 0.0, "atoms_near": "N -1.87 -0.88 0.14; N 1.71 1.19 -0.26; N 1.03 -1.18 -1.90; Ta -1.02 -1.27 -2.01; Ta -1.94 0.66 1.62; N 2.20 -0.80 1.36; N -0.43 0.07 2.90; Ta 2.78 -0.58 -0.79; N -1.06 2.51 1.70; Ta -1.18 -2.91 0.71; N 0.03 -2.40 2.22; N -1.61 0.38 -2.88; Ta 2.97 1.17 1.53; N 0.34 -3.49 -0.52; Ta 1.69 3.05 -0.73"}, "at_the_top": {"neighbours": {"N": {"count": 4, "shortest_Å": 2.03, "mean_Å": 2.19}, "Ta": {"count": 5, "shortest_Å": 2.59, "mean_Å": 2.89}}, "charge_e": 0.32, "volume_Å³": 15.8, "moment_μB": 0.0, "atoms_near": "N 1.50 0.92 1.02; N -0.81 -0.90 1.74; N -0.51 -1.89 -1.05; N 0.23 0.54 -2.30; Ta -2.21 -1.34 0.22; Ta 2.10 1.15 -1.22; N -2.68 0.96 -0.50; Ta 0.87 -1.54 -2.42; Ta -1.74 0.45 -2.41; N 2.50 -0.86 -1.50; N 1.04 2.83 -0.68; N -1.14 1.69 2.36; Ta 0.68 0.92 2.95"}, "moving_most_across_the_top": "the guest", "at_the_end": {"neighbours": {"N": {"count": 2, "shortest_Å": 2.07, "mean_Å": 2.07}, "Ta": {"count": 7, "shortest_Å": 2.73, "mean_Å": 3.1}}, "charge_e": 0.05, "volume_Å³": 18.1, "moment_μB": 0.0}, "jump_Å": 4.77, "neighbours_left_behind": 6, "other_atoms_that_moved_over_1_Å": [], "band": [[0.0, 0.0], [0.5, 0.16], [0.8, 0.21], [1.3, 0.77], [1.9, 0.92], [2.3, 0.82], [2.9, 0.64], [3.4, 0.43], [3.9, -0.16], [4.4, -0.65], [4.8, -0.85]], "other_bands'_tops_eV": ["0.92"], "moved_with_spin": false, "rise_in_the_cell's_pressure_from_start_to_top_GPa": 0.43, "estimated_change_at_a_relaxed_volume_eV": {"barrier": -0.02}}, "notes_on_the_results": {"doubts": ["At the end, the guest lies over 1 Å from its place in the hop of the host's own atom."]}}], "run_times": ["r²SCAN relaxations and elastic bands in our DFT code, for a hop into a vacancy, 7 runs (116 atoms): 47 to 85 s each on one H200.", "searches for lower electronic states, and single points in r²SCAN, PBEsol and RPBE, in our DFT code, 9 runs (116 to 117 atoms): 39 to 170 s each on one H200.", "a search for paths on the learned potential PET-MAD-S 1.6, 4 runs (116 atoms): 88 to 901 s each on 4 vCPUs (AMD EPYC).", "r²SCAN relaxations and elastic bands in our DFT code, for a hop into a vacancy (116 atoms): 268 s on 16 vCPUs (AMD EPYC).", "r²SCAN relaxations in our DFT code, of a guest on the host's site, 4 runs (117 atoms): 332 to 538 s each on 8 vCPUs (AMD EPYC).", "searches for lower electronic states, and single points in r²SCAN, PBEsol and RPBE, in our DFT code, 5 runs (117 atoms): 1,008 to 1,457 s each on 16 vCPUs (AMD EPYC, Intel Xeon).", "r²SCAN relaxation of an element's crystal in our DFT code, 2 runs (1 atoms): 9 to 11 s each on 8 vCPUs (AMD EPYC).", "PBEsol relaxation of an element's crystal in our DFT code, 2 runs (1 atoms): 8 to 9 s each on 8 vCPUs (AMD EPYC).", "RPBE relaxation of an element's crystal in our DFT code, 2 runs (1 atoms): 8 to 9 s each on 8 vCPUs (AMD EPYC).", "searches for lower electronic states, and single points in r²SCAN, PBEsol and RPBE, in our DFT code, 2 runs (117 atoms): 46 to 49 s each on one H100."]}